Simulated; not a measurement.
{"formula": "Ge(SeO3)2", "space_group": "P2_1/c", "property": "point defect", "of": {"defect": "Sb on Ge's site"}, "method": {"name": "r²SCAN supercell at one k-point, searched from several starting structures in PBEsol, relaxed in VASP, given its energies by single points in our DFT code, corrected for its size, and set against HSE06's band edges", "program": "VASP 6.6.1 for the supercells' structures, with our DFT code for their energies, our DFT code for the band edges and the permittivity, and pydefect 0.10.1 for the correction", "known_error": "Twenty donors' levels were 0.15 eV from measured ones on average, but the seven deeper than 0.1 eV were 0.4 off and the worst 1.4; formation energies were 0.5 eV off for Schottky and Frenkel pairs, nearly all in halides, and a like calculation of neutral oxygen vacancies was 0.8 eV off. All those tests but the oxygen vacancies' had VASP's energies for the supercells, and not our DFT code's. The cells weren't relaxed again in our DFT code, which would usually change the energies only slightly. A capture's relaxation and emission peak are more sensitive to that."}, "notes": ["Charges from +1 to −1 were calculated, in a supercell of 72 atoms whose images lie 10.1 Å apart. There, at one mean-value k-point, away from Γ, VASP relaxed twelve defect structures with PBEsol, and then, with r²SCAN, the best at each charge that the defect held. A relaxation stops, often at its first step in the second functional, once it is predicted to gain under 4 meV more in the first or 8 meV in the second, and that gain is counted. One that runs out of steps may have up to 50 meV left. The size correction (after Kumagai and Oba) uses a static permittivity of 6.4 to 8.9 by axis.", "The remaining notes are on the crystal's structure and ground state.", "The gap in r²SCAN is typically 20 to 30% too narrow, by our tests."], "caution": "Some of these results are doubtful; see the notes after them.", "structure": {"cell": {"a": 5.067, "b": 6.879, "c": 8.83, "beta": 124.1}, "sites": [["Ge", "2a", 0, 0, 0], ["Se", "4e", 0.3106, 0.1727, 0.7964], ["O", "4e", 0.1951, 0.0891, 0.242], ["O", "4e", 0.2882, 0.7128, 0.5872], ["O", "4e", 0.2839, 0.1604, 0.9828]], "relaxed_in": "r²SCAN", "starting_structure": "a calculated one from the Materials Project"}, "values": {"host_band_gap_eV": 5.83, "stable_charges": [1, -1], "transition_levels": [{"charges": "+1/-1", "above_valence_band_eV": 3.89, "below_conduction_band_eV": 1.93}], "formation_energy_with_fermi_level_at_valence_band_top_eV": {"+1": -2.62, "0": 1.56, "-1": 5.16}, "formation_energy_with_fermi_level_in_mid_gap_eV": 0.29, "growth_for_these_energies": {"favours_the_defect": "most", "chemical_potentials_from_elements_at_0_K_eV": {"Sb": -2.3, "Ge": -3.51}, "in_equilibrium_with": ["O₂ gas at 1000 K and 1 bar", "elemental Se", "solid SbO₂ from the Materials Project"]}, "capture_of_a_carrier": {"charge_before": -1, "captures": "hole", "zero_phonon_line_eV": 3.6, "relaxation_energy_eV": 1.51, "mean_phonon_energy_meV": 48, "huang_rhys_factor": null, "classical_barrier_to_nonradiative_capture_eV": 0.72, "emission_peak_if_radiative_eV": 2.09, "emission_width_at_300_K_eV": 0.74}}, "ground_state": {"method": "r²SCAN", "program": "our DFT code", "energy_above_hull_meV_per_atom": 0, "magnetic_order": "none"}, "notes_on_the_results": {"notes": ["Aligned by the mean electrostatic potential, HSE06's valence-band top lies 0.70 eV below r²SCAN's, and its conduction-band bottom 0.43 eV above r²SCAN's, whose gap is 4.70 eV with the supercell's settings. Unless it is said below, a deep level stays put while those edges move, so its depth changes by that edge's shift.", "The formation energies and levels are from single points in our DFT code with r²SCAN, at the same k-point, on the structures that VASP relaxed: the perfect cell's and the defect's at charges of +1, 0 and −1. The elements' energies are our DFT code's too, as the chemical potentials are. The structures, the spins, the orbitals that decide which states count and the relaxation that follows a capture are VASP's. So are r²SCAN's own gap and band edges above, and the energy by which the perfect crystal traps a carrier, which therefore compares only roughly with the energies here.", "The level (+1/−1) takes more than one electron at once (negative U), and there the charge 0 lies 0.30 eV higher.", "At a charge of +1, it has 6 O at 1.98 Å, where Ge had 6 O at 1.89 Å. At a charge of −1, it has 5 O at 2.07 to 2.23 Å, where Ge had 6 O at 1.89 Å (of which 1 O is now 2.77 Å away), and one O atom has moved 1.0 Å away from the defect's site.", "At a charge of −1 the defect can capture a hole from the valence-band top, which frees 3.60 eV. The atoms then move, by 7.5 amu^½ Å in mass-weighted distance, and give 1.51 eV to phonons, so the emission peaks at 2.09 eV. Of that relaxation, 0.31 eV is the correction for the cell's size, mostly for the ions' polarisation beyond it. The motion and its forces are only those within the cell. By the forces that set off that motion, the phonons' mean energy is 48 meV, and so the Huang–Rhys factor is 31. That makes the band 0.63 eV wide at half its height in the cold, and 0.74 eV at 300 K. The two states' parabolas cross 0.72 eV up, which is the classical barrier to capture without light. Any error in HSE06's gap passes into these energies. This capture is at the level (0/−1), 3.60 eV above the valence-band top and 2.23 eV below the conduction-band bottom. That isn't among the levels above, since the state at a charge of 0 misses being stable by 0.30 eV where it comes nearest. In that state, with one unpaired electron and 31% of the atoms' spin on one Sb, it has 6 O at 2.09 Å, where Ge had 6 O at 1.89 Å. Stiff modes rule the phonons' mean energy, and far softer ones the atoms' motion, so that Huang–Rhys factor can't be trusted. The hole is taken from its band's edge, though by this method it first traps itself in this crystal, by 0.59 eV, which would lower the zero-phonon line by as much. In our tests in GaN, this method's emission peaks were 0.15 to 0.9 eV too low.", "O₂ is taken as no richer than at 1000 K and 1 bar, and all else is at 0 K. With the Fermi level less than 2.62 eV above the valence-band top, or less than 0.67 eV below the conduction-band bottom, its energy is below zero, so it would form until it had pushed the Fermi level back.", "Only the nearest neighbours are listed, so longer bonds may be left out. HSE06 often makes so wide a gap too narrow, by a few tenths of an eV or, in the widest, by over 2 eV, so levels may lie further from one edge or both than is given, and one just inside the true gap may be missed. The edges' error also passes into the formation energies of charged states, and of those with a shallow or localised carrier."]}, "run_times": {"this_property": ["Our DFT code, r²SCAN single point, 5 runs: from 8 s (18 atoms, 40 k-points) to 64 s (72 atoms, 1 k-point, spin-polarised) on 4 vCPUs, summing to 2.6 min.", "Our DFT code, HSE06 single point with band energies (18 atoms, 24 k-points, bands at 5 k-points): 74 s on 16 vCPUs (AMD EPYC).", "Our DFT code, r²SCAN single point with band energies (18 atoms, 72 k-points, bands at 4 k-points): 12 s on 4 vCPUs (AMD EPYC).", "Our DFT code, r²SCAN DFPT Γ-point phonons, permittivity and Born charges with their ground state (18 atoms, 40 k-points, further k-points of its own for the field's response): 30 s on 16 vCPUs (AMD EPYC).", "pydefect, finite-size charge corrections, 12 runs: 2 to 4 s each on 4 vCPUs, summing to 31 s.", "Its runs, timed or not, include those on the perfect crystal, and any on an element, but not those behind its hull of competing phases."]}}